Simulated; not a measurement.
{"formula": "Ba4CrSn3O12", "space_group": "Im-3m", "property": "Bader charges", "method": {"name": "r²SCAN+U (U = 1 eV on Cr), with Bader's analysis of the density", "program": "our DFT code", "known_error": "In our tests on over 100 crystals, our DFT code's and VASP's mean charges of an element differed by 0.01 e in the median, and by about 0.3 e at most, in perchlorates, where our DFT code's match a calculation with all the electrons."}, "notes": ["Sites are numbered by element in the order of the structure's list, and are given only where an element's atoms differ by 0.05 e or more.", "A Bader charge is not an oxidation state: in a salt it's usually smaller, and in an alloy it also counts how the atoms share the space.", "Our own script averages the atoms' charges, and gives any maximum of the density on a bond between two like atoms of a non-metal or metalloid to those atoms.", "The values leave out spin–orbit coupling.", "The remaining notes are on the crystal's structure and ground state.", "r²SCAN+U can choose the wrong magnetic order, or give one to a crystal that really has none."], "caution": "The crystal's structure or ground state is in some doubt; see the notes after the results.", "structure": {"cell": {"a": 8.162}, "sites": [["Ba", "8c", 0.25, 0.25, 0.25], ["Cr", "2a", 0, 0, 0], ["Sn", "6b", 0, 0.5, 0.5], ["O", "12d", 0.25, 0, 0.5], ["O", "12e", 0.2418, 0, 0]], "relaxed_in": "r²SCAN+U (U = 1 eV on Cr)", "starting_structure": "a calculated one from the Alexandria database"}, "values": {"mean_charges_e": {"Ba": 1.58, "Cr": 2.09, "Sn": 2.58, "O": -1.35}, "charges_of_unlike_sites_e": {"O1": -1.38, "O2": -1.31}, "mean_basin_volumes_Å3": {"Ba": 21.1, "Cr": 7.2, "Sn": 9.5, "O": 12.7}}, "ground_state": {"method": "r²SCAN+U", "program": "our DFT code", "energy_above_hull_meV_per_atom": 47, "magnetic_order": "ferromagnetic", "kind_of_order_is_decided_in_this_method": false}, "notes_on_the_results": {"notes": ["The remaining notes are on the crystal's structure and ground state.", "The magnetic order is undecided, since the lowest states are too close to rank with confidence. The spins lie 7.1 Å or more apart and hardly couple, so they would be paramagnetic at all but the lowest temperatures.", "The gap depends on the order: in r²SCAN+U and on the same k-points, another state, with opposed spins and no net moment, has a gap that is 0.21 eV wider.", "In our tests on oxides of tetravalent or pentavalent Cr, so narrow a gap in r²SCAN with a U was typically a quarter of HSE06's. So it may be several times too narrow, though the only one that we could set against measurement was too wide."]}, "run_times": {"this_property": ["Our DFT code, r²SCAN+U single point with Bader charges (20 atoms, 6×6×6 k-mesh, spin-polarised): 27 s on 16 vCPUs (AMD EPYC)."]}}